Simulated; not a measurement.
{"title": "Electromigration barriers: the Al vacancy on Al3Li(100)", "crystal": {"formula": "Al3Li", "structure": "L12", "space group": "Pm-3m (221)", "r²SCAN conventional cell's edges in Å, and its angles": [4.001, 4.001, 4.001, 90.0, 90.0, 90.0]}, "face": "A bare cut whose top atoms have shifted to the lowest form that was found within its own cell, 0.05 J/m² under the relaxed ideal cut in r²SCAN. The learned potentials PET-MAD and PET-OMat proposed such forms, and DFT relaxed their lowest few. Such a form can have a whole layer shifted, or two atoms exchanged. There was no search for a wider reconstruction or for segregation. It has Li outermost. The face was chosen before that search, among relaxed ideal cuts. Of this plane's 2 cuts this was the lowest in r²SCAN, at the exact composition. Those cuts are all between whole layers. A face with only part of its top layer wasn't among them, and can be lower.", "method": "Plane-wave PAW DFT, in a periodic slab of 80 atoms, 8.4 Å thick, with its lowest layers held, about 15 Å of vacuum and a dipole correction, at the perfect crystal's lattice at 0 K, with no spin–orbit coupling or zero-point energy. The learned potential PET-MAD proposed the starting structures, and gives none of the values. Structures and vibrations are r²SCAN's, without spin, with 0.25 eV of Gaussian smearing and k-points about 0.20 Å⁻¹ apart. Energies are single points on an interpolated mesh that is twice as fine, extrapolated from 0.15 eV of smearing to none, each with a search for lower electronic and magnetic states at 0.28 Å⁻¹. PBEsol and RPBE take those structures, scaled to their own volumes of the crystal. The smooth cutoff's middle is 360 eV in r²SCAN and 360 eV in the others. The vibrations of form 2 were run separately, in 2 minutes on an H100, and aren't among its listed runs.", "lab_check": "This method missed its lab check. The main method differed from 11 measured barriers of a metal's own adatom, on faces of Al, Cu, Ir, Rh and W, by 22% on average (9 too high), and gave no value for 1 more. Our limit for passing is 20%. Vacancies, formation energies and compounds' faces are unchecked.", "our_tests": "In r²SCAN, on pure metals, larger slabs moved 47 defects' easiest barriers on average by 5% of their mean size (0.29 eV at most, and 8 by over 10%), their formation energies by 10% (0.22 eV, and 22), and 39 activation energies by 4% (0.28 eV, and 7). Denser k-points moved barriers and activation energies by under 1% on average, and δD's prefactor by up to twofold. Compounds' faces weren't tested so. A search can miss a lower form or route. ", "about": "As this defect travels it carries 1 Al atom the other way. A migration barrier is the highest saddle of the lowest route found on which the defect advances without end, over the lowest form that has the same atoms, which needn't lie on that route. How much it carries depends on its number too, so the activation energy adds its formation energy, with atoms taken from or given to the bulk. That is an effective energy at 300 °C, with the chemical potentials that the bulk's single defects set at the exact composition. δD is its number per area in equilibrium, with its vibrations' entropy, times its diffusion coefficient and an atom's volume, on a terrace with no steps or thermal expansion. Neither δD nor the activation energy is given where it forms for under 0.15 eV in this slab, since a face with so cheap a defect wouldn't stay in this form. Rates are from classical harmonic transition-state theory, with the forms in equilibrium with each other, and are poor for barriers under about 0.15 eV. All methods use r²SCAN's vibrations of all the free atoms, in which any mode under 0.7 THz counts as that, but for a saddle's unstable one. Diffusion is that of a walk on the listed hops. A hop with no prefactor of its own takes that of r²SCAN's limiting one, and a form with no vibrations of its own takes the entropy of r²SCAN's lowest. The walk's count of parallel paths can be threefold off. The temperatures stand for a working chip, an accelerated test and the hottest step in making its wiring, at zero pressure. The current's force isn't calculated here. Lengths are in Å, volumes in Å³, charges in e and moments in μB. Bader charges are rough, and are left out where the program found their basins unstable.", "search": {"about": "The potential tried hops of near atoms of either element into an empty site, and of two in a chain where one alone fell back. The defect had to stay within about 5 Å across, with at most three further misplaced atoms or empty sites, and no deeper than 1.6 Å. It sought no saddle over 7 eV. r²SCAN screened the likely hops by single points, and refined the lowest routes by climbing-image elastic bands.", "on the potential": {"forms": 3, "elastic bands": 4}, "in r²SCAN": {"single points": 5, "relaxations": 3, "elastic bands": 2}}, "effective formation energy of its lowest form, eV": {"PBEsol": -0.07, "RPBE": -0.05}, "supercell": [[8.0019, -8.0019, 0.0], [8.0019, 8.0019, 0.0], [0.0, 0.0, 23.0]], "top layers of the clean face, in r²SCAN": {"Li": {"mean Bader charge": 0.87}, "Al": {"mean Bader charge": -0.58}}, "forms, with energies over each method's lowest": [{"form": 1, "energy, eV": {"r²SCAN": 0.0, "PBEsol": 0.0, "RPBE": 0.0}, "in r²SCAN": {"parts": [{"part": "Al vacancy", "site's depth under the top": 0.5, "neighbours": {"Al": "4 at 2.68", "Li": "4 at 2.87"}, "neighbours in the perfect cell": {"Al": "4 at 2.71", "Li": "4 at 2.87"}, "neighbours' mean Bader charges": {"Al": -0.35, "Li": 0.87}}], "structure": {"elements, in order": "Li8Al24Li16Al31", "positions": [[0.0, 0.0, 6.5], [4.001, -4.001, 6.5], [4.001, 0.0, 6.5], [4.001, 4.001, 6.5], [8.0019, -4.001, 6.5], [8.0019, 0.0, 6.5], [8.0019, 4.001, 6.5], [12.0029, 0.0, 6.5], [2.0005, 2.0005, 6.5], [2.0005, 0.0, 8.5005], [8.0019, -6.0015, 8.5005], [6.0015, -2.0005, 6.5], [6.0015, -4.001, 8.5005], [4.001, -2.0005, 8.5005], [6.0015, 2.0005, 6.5], [6.0015, 0.0, 8.5005], [4.001, 2.0005, 8.5005], [6.0015, 6.0015, 6.5], [6.0015, 4.001, 8.5005], [12.0029, -2.0005, 8.5005], [10.0024, -2.0005, 6.5], [10.0024, -4.001, 8.5005], [8.0019, -2.0005, 8.5005], [10.0024, 2.0005, 6.5], [10.0024, 0.0, 8.5005], [8.0019, 2.0005, 8.5005], [2.0005, -2.0005, 6.5], [10.0024, 4.001, 8.5005], [8.0019, 6.0015, 8.5005], [6.0015, -6.0015, 6.5], [14.0034, 0.0, 8.5005], [12.0029, 2.0005, 8.5005], [-0.0027, -0.0002, 10.5257], [6.005, 5.998, 14.8441], [4.0009, -4.0034, 10.526], [10.0006, 2.0023, 14.8445], [4.0012, -0.0002, 10.5282], [1.9864, -2.0138, 14.7695], [4.0011, 4.0032, 10.5258], [1.9875, 2.0124, 14.7696], [8.0016, -4.0011, 10.512], [6.0036, -5.998, 14.8442], [8.0039, 0.0, 10.5262], [6.0154, -2.0154, 14.7703], [8.002, 4.0007, 10.5122], [6.0142, 2.0142, 14.7701], [12.0029, -0.0004, 10.524], [9.9991, -2.0026, 14.8443], [1.9979, 2.0028, 10.5556], [2.0513, 0.0, 12.5896], [7.999, -6.0, 12.5614], [6.004, -2.0033, 10.5562], [6.0033, -4.0041, 12.5622], [4.0008, -1.9497, 12.5902], [8.0029, -4.002, 14.3952], [6.0039, 2.0031, 10.556], [5.9503, 0.0001, 12.5904], [4.0011, 1.9499, 12.5897], [7.9656, 0.0002, 14.4007], [5.9995, 6.0031, 10.5697], [6.0032, 4.0034, 12.5625], [12.0028, -2.0134, 12.6008], [8.0026, 4.0001, 14.3952], [10.0042, -1.9985, 10.5696], [10.0005, -3.9983, 12.5615], [8.0046, -2.0028, 12.5622], [4.0, 3.9648, 14.401], [10.0045, 1.998, 10.5694], [9.9902, -0.0003, 12.6011], [8.0045, 2.002, 12.5619], [12.0035, -0.0009, 14.4048], [1.9979, -2.003, 10.5559], [10.0005, 3.9975, 12.5616], [7.9991, 5.9991, 12.5621], [4.0003, -3.9654, 14.3998], [5.9993, -6.0035, 10.5693], [14.0156, -0.0004, 12.6004], [12.0031, 2.0119, 12.6007], [0.036, 0.0002, 14.4002]]}}}, {"form": 2, "energy, eV": {"r²SCAN": 0.18, "PBEsol": 0.13, "RPBE": 0.14}, "in r²SCAN": {"parts": [{"part": "Al vacancy", "site's depth under the top": 0.5}, {"part": "Li on Al's site", "site's depth under the top": 0.5}, {"part": "Al on Li's site", "site's depth under the top": 0.0}], "the parts' distances from each other, from an antisite's lattice site": [4.0, 2.87, 2.87], "its vibrations' entropy over form 1's, in k": -0.4, "its share of these defects at 300 °C": 0.12}}, {"form": 3, "energy, eV": {"r²SCAN": 0.29, "PBEsol": 0.24, "RPBE": 0.26}, "in r²SCAN": {"parts": [{"part": "Li vacancy", "site's depth under the top": 0.0}, {"part": "Li on Al's site", "site's depth under the top": 0.5}, {"part": "Li on Al's site", "site's depth under the top": 0.5}, {"part": "Al on Li's site", "site's depth under the top": 0.0}], "the parts' distances from each other, from an antisite's lattice site": [2.87, 2.87, 4.0, 4.0, 2.87, 2.87]}}], "hops, with energies likewise": [{"hop": 1, "from form": 2, "to form": 3, "moves": ["Li goes 2.59 Å, from Li's site to Al's site"], "saddle, eV": {"r²SCAN": 0.37, "PBEsol": 0.32, "RPBE": 0.34}}, {"hop": 2, "from form": 1, "to form": 2, "moves": ["Al goes 2.81 Å, from Al's site to Li's site", "Li goes 2.75 Å, from Li's site to Al's site"], "saddle, eV": {"r²SCAN": 0.68, "PBEsol": 0.58, "RPBE": 0.58}, "r²SCAN Vineyard prefactor from form 1, THz": 26.0}], "directions": {"in any direction": {"the hops in one period of r²SCAN's route, each in some orientation and sense": [2, 1, 1, 2], "limiting hop": {"r²SCAN": 2, "PBEsol": 2, "RPBE": 2}, "migration barrier, eV": {"r²SCAN": 0.68, "PBEsol": 0.58, "RPBE": 0.58, "spread": "0.10 eV, or 16% of their mean size"}, "rates": {"r²SCAN unstable mode, i THz": 2.5, "r²SCAN Vineyard prefactor from form 1, in the fixed cell, THz": 26.0, "log10 of the passages over one such saddle each way, per second, over the number of defects in the lowest form": {"100 °C": {"r²SCAN": 4.2, "PBEsol": 5.6, "RPBE": 5.6, "spread": 1.4}, "300 °C": {"r²SCAN": 7.4, "PBEsol": 8.3, "RPBE": 8.3, "spread": 0.9}, "400 °C": {"r²SCAN": 8.3, "PBEsol": 9.1, "RPBE": 9.1, "spread": 0.8}}}, "log10 of the defect's own diffusion coefficient at 300 °C, in cm²/s": {"r²SCAN": -7.4, "PBEsol": -6.6, "RPBE": -6.6}, "limiting saddle, in r²SCAN": {"moving atoms": [{"element": "Al", "off the straight line": 0.31, "neighbours": {"Al": "1 at 2.66, 1 at 2.71, 1 at 2.76", "Li": "1 at 2.96, 1 at 3.04, 1 at 3.17"}, "Bader charge": -0.38}, {"element": "Li", "off the straight line": 0.04, "neighbours": {"Al": "1 at 2.73, 1 at 2.79, 1 at 2.96, 1 at 3.00, 1 at 3.03, 1 at 3.45", "Li": "1 at 2.96, 1 at 2.98, 1 at 3.49"}, "Bader charge": 0.86}], "structure": {"elements, in order": "Li8Al24Li16Al31", "positions": [[0.0, 0.0, 6.5], [4.001, -4.001, 6.5], [4.001, 0.0, 6.5], [4.001, 4.001, 6.5], [8.0019, -4.001, 6.5], [8.0019, 0.0, 6.5], [8.0019, 4.001, 6.5], [12.0029, 0.0, 6.5], [2.0005, 2.0005, 6.5], [2.0005, 0.0, 8.5005], [8.0019, -6.0015, 8.5005], [6.0015, -2.0005, 6.5], [6.0015, -4.001, 8.5005], [4.001, -2.0005, 8.5005], [6.0015, 2.0005, 6.5], [6.0015, 0.0, 8.5005], [4.001, 2.0005, 8.5005], [6.0015, 6.0015, 6.5], [6.0015, 4.001, 8.5005], [12.0029, -2.0005, 8.5005], [10.0024, -2.0005, 6.5], [10.0024, -4.001, 8.5005], [8.0019, -2.0005, 8.5005], [10.0024, 2.0005, 6.5], [10.0024, 0.0, 8.5005], [8.0019, 2.0005, 8.5005], [2.0005, -2.0005, 6.5], [10.0024, 4.001, 8.5005], [8.0019, 6.0015, 8.5005], [6.0015, -6.0015, 6.5], [14.0034, 0.0, 8.5005], [12.0029, 2.0005, 8.5005], [-0.008, 0.0054, 10.5412], [5.9909, 5.9972, 14.8422], [3.975, -4.0272, 10.4962], [10.0623, 2.0968, 14.8146], [3.9744, 0.0204, 10.5227], [1.8626, -2.1346, 14.7511], [3.988, 3.9863, 10.5398], [1.832, 2.1605, 14.8206], [8.016, -4.0296, 10.5059], [5.9779, -5.9999, 14.8323], [8.0245, 0.0162, 10.492], [4.247, -0.3535, 14.6574], [7.9955, 3.9946, 10.5258], [6.1518, 1.914, 14.7559], [11.9968, 0.0039, 10.5507], [10.0039, -2.018, 14.8452], [1.993, 1.9932, 10.6108], [2.0471, -0.0039, 12.6502], [7.971, -5.9549, 12.6319], [5.9896, -2.0053, 10.4872], [5.9833, -3.9837, 12.4849], [3.9744, -1.9716, 12.4787], [7.7984, -3.7637, 14.4396], [5.9885, 1.9988, 10.559], [6.0153, -0.013, 12.5222], [4.0022, 1.9084, 12.6578], [7.1078, -1.1073, 14.7442], [5.9842, 6.0017, 10.5705], [5.9722, 3.9798, 12.5524], [11.99, -2.0287, 12.6083], [7.9671, 3.9534, 14.3526], [10.0303, -2.008, 10.5646], [9.973, -3.9979, 12.6254], [8.0148, -1.9882, 12.4073], [4.0302, 3.9271, 14.4402], [10.0087, 1.9959, 10.5677], [9.9113, -0.0104, 12.6537], [8.0078, 1.9417, 12.5635], [11.9641, 0.0024, 14.3975], [1.9751, -2.0001, 10.5566], [10.0121, 3.9951, 12.5569], [7.9773, 6.0005, 12.5808], [4.1285, -3.7972, 14.4231], [5.991, -6.0154, 10.5826], [13.9937, 0.0075, 12.6126], [11.9971, 2.0462, 12.6203], [0.0205, -0.0009, 14.4287]]}}}}, "for reference, copper's vacancy on (111), calculated alike": {"migration barrier, eV": {"r²SCAN": 0.74, "PBEsol": 0.75, "RPBE": 0.63}, "activation energy, with its formation, eV": {"r²SCAN": 1.61, "PBEsol": 1.68, "RPBE": 1.35}}, "doubts": ["Some of these results are doubtful; see the notes after them."], "notes_on_the_results": {"doubts": ["In r²SCAN the Al vacancy on (100) forms for under 0.15 eV, so in equilibrium this face wouldn't stay in this form."]}, "run_times": ["r²SCAN relaxation of the crystal, and its stresses in each functional, in the DFT code (4 atoms): 23 s on 16 vCPUs (AMD EPYC).", "r²SCAN relaxation of the clean face in the DFT code (10 atoms): 5 s on 16 vCPUs (Intel Xeon 6975P-C).", "r²SCAN relaxation (80 atoms): 8 s on one H100.", "r²SCAN single point, with a search for lower electronic states, in the DFT code, 3 runs (79 to 80 atoms): 13 to 15 s each on one H100.", "PBEsol single point, with a search for lower electronic states, in the DFT code, 3 runs (79 to 80 atoms): 13 to 16 s each on one H100.", "RPBE single point, with a search for lower electronic states, in the DFT code, 2 runs (79 to 80 atoms): 12 to 17 s each on one H100.", "r²SCAN vibrations in the DFT code, 2 runs (79 to 80 atoms): 14 to 32 s each on one H100.", "search for forms and paths on a learned potential, 2 runs (79 atoms): 96 to 135 s each on 16 vCPUs (AMD EPYC, Intel Xeon).", "r²SCAN single points on proposed structures in the DFT code (79 atoms): 14 s on one H100.", "r²SCAN relaxation, 3 runs (79 atoms): 23 to 38 s each on 16 vCPUs (AMD EPYC 9755, Intel Xeon, Intel Xeon 6975P-C).", "r²SCAN climbing-image elastic band in the DFT code, 2 runs (79 atoms): 16 to 21 s each on one H100.", "RPBE single point, with a search for lower electronic states, in the DFT code, 4 runs (79 atoms): 49 to 331 s each on 16 vCPUs (AMD EPYC, Intel Xeon).", "PBEsol single point, with a search for lower electronic states, in the DFT code, 3 runs (79 atoms): 53 to 109 s each on 16 vCPUs (Intel Xeon).", "r²SCAN single point, with a search for lower electronic states, in the DFT code, 3 runs (79 atoms): 79 to 131 s each on 16 vCPUs (AMD EPYC, Intel Xeon).", "r²SCAN vibrations, for some of the atoms, in the DFT code, 3 runs (79 atoms): 52 to 59 s each on one H100."]}